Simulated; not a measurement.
{"film": "amorphous In–Ga–Zn oxide (In:Ga:Zn = 3:1:2)", "defect": "an oxygen vacancy", "method": "Plane-wave PAW DFT in VASP 6.6.1, with the potentials In_d, Ga_d_GW, Zn, O and H, at 450 eV, in a periodic amorphous cell of about 72 metal atoms, made self-consistent at the one k-point (¼, ¼, ¼). Each run begins with a rough one in PBEsol, which in a charged cell gives a BRMIX warning, as it starts from neutral atoms. Every run is a single point at a structure that r²SCAN relaxed in our DFT code, in a cell that a learned potential had quenched. A defect's structure is a minimum from a search about one site. It needn't be the lowest there, nor its charge the stable one. The cell has one defect for about 100 O, and a uniform background cancels any charge. Its O are matched to the perfect film's by the least movement, which also names any vacant site, and a distance from the defect is from the nearest of that site and its H. The O K edge is the absorption of X-rays by one O's 1s electron, in the dipole approximation, as the mean of three polarisations. The cell is made self-consistent, without spin, with a whole 1s electron or half of one taken from that O and from the cell, in the meta-GGA r²SCAN or LAK. With that density held, the empty levels are found at four special k-points. A line's energy is its level, plus the cost in total energy of the whole hole in the same functional, plus one constant for each method, which puts crystalline ZnO's highest peak at 537.6 eV, the median of seven published spectra, which span 1.1 eV. Lines are Gaussians, 1 eV wide at half height, and there are no vibrations or excitations of a second electron. Everything is for 528 to 548 eV. The edge is where the cross-section first reaches 0.25 Mb, the mean energy is weighted by it, and a peak is a maximum that stands out by 3% of the highest. An initial-state shift is the depth of r²SCAN's 1s level with no hole, less the mean in the perfect cell. For that, the levels of the half of the atoms that lie furthest from the defect are aligned with the perfect cell's. The O is the hydroxyl's, or at a vacancy the one within 4 Å whose level the vacancy changes most, up or down. It's compared with the O at the same site of the perfect film. A film's spectrum would be the mean over all its O. In, Ga and Zn count as bonded to O within 2.65, 2.35 and 2.5 Å, and to H within 2.45, 2.2 and 2.25, and H to O within 1.3.", "film's_making": "The film is modelled by 7 cubic, periodic and stoichiometric cells of 168 atoms, with no surface and no hydrogen of their own. A learned potential cooled each from a melt, at 10 K/ps from 1,900 to 700 K, at no pressure. 1 more of this film's cells was dropped for beginning to crystallise. r²SCAN relaxed the cells to zero pressure, though a cube keeps a shear stress of about 1 GPa, and aged them: it put a vacancy (neutral, and +2) or a proton at each O, or a hydride beside each metal atom, relaxed, undid that and relaxed again, and kept any form that was over 0.04 eV lower with no O–O or metal–metal bond. A wider search can still find lower ones. A sputtered or ALD film isn't made so, and its structure may differ.", "known_errors": "At three sites in r²SCAN with a whole hole, a 3×3×3 mesh in place of the four k-points changed the cross-section by 1% on average, and moved the edge and peaks by at most 0.1 eV, though a faint peak can come or go. No larger cell was tried, and no second code has repeated a spectrum.", "lab_check": "Six measured peaks of crystalline β-Ga₂O₃, In₂O₃ and Mg(OH)₂ were compared with our nearest ones. On the scale that we had fixed beforehand, from the highest peaks of ZnO and MgO, r²SCAN's with a whole hole were 1.0 eV off on average, or 30% of the peaks' spacing, which misses our bar of 15%. That matched different peaks of MgO, so after seeing the spectra we set the scale here on ZnO alone. On it the miss is 0.5 eV (15%) with a whole hole in either functional, which is no fresh test. Half a hole does as well on the oxides, but gives no separate first peak in the hydroxide. The heights weren't checked, and we found no measured spectrum of a film like these or of a defect.", "series": "O K edges: oxygen vacancies in amorphous In–Ga–Zn oxide (In:Ga:Zn = 3:1:2)", "cell": {"name": "cell 4, site 155", "atoms_with_no_defect": "In36 Ga12 Zn24 O96", "side_Å": 12.93, "film's_density_g/cm³": 6.19}, "charge": "0", "metals_about_the_vacant_site_in_the_perfect_film": "In3Zn", "atoms_within_4_Å_of_the_defect_or_described_below,_by_their_numbers_in_this_cell,_xyz_in_Å": "the vacant site: 0.00 0.00 0.00; Zn 50: 0.32 -1.34 -0.79; In 8: -1.31 0.78 -1.18; O 143: 0.28 2.08 0.65; O 163: 2.17 -0.59 -0.74; In 25: 1.88 1.57 -0.67; O 123: 0.55 1.78 -2.22; In 1: -1.40 -1.51 2.07; O 145: -0.31 0.10 2.91; O 87: -2.23 -2.05 0.27; In 17: 1.25 1.45 2.43; O 106: -2.55 1.86 0.22; O 121: -0.63 -2.05 -2.42; O 114: 0.61 -3.26 -0.24; O 124: 3.02 1.46 1.20; Zn 51: 3.51 -0.49 0.88; In 22: -1.34 3.26 1.25; O 94: -3.02 -0.26 -2.25; O 107: -3.07 -0.10 2.51; O 80: -0.02 -2.97 2.66", "about_this_form": ["In r²SCAN this form's highest filled level lies over the conduction edge or within 0.3 eV of it, so in a larger cell the band may take its electrons.", "The perfect film here is a lower form of the cell, to which the search for this defect led."], "O": "atom 123", "is": "the most changed O within 4 Å", "neighbours_(and_how_many_O_each_metal_has)": "Ga at 1.95 Å (5 O), In at 2.05 Å (5 O), In at 2.15 Å (6 O), In at 2.35 Å (4 O)", "from_the_defect_Å": 2.9, "in_the_perfect_film": "Ga at 1.96 Å (5 O), In at 2.04 Å (5 O), In at 2.20 Å (5 O), In at 2.24 Å (6 O)", "moved_from_there_Å": 0.24, "initial-state_shift_in_r²SCAN_eV": 0.2, "of_which_the_change_from_the_perfect_film_eV": -0.59, "absorption_in_the_perfect_film": {"cross-section_in_Mb_at_every_0.5_eV_from_528_eV": {"r²SCAN, whole hole": "0.00 0.00 0.00 0.00 0.00 0.00 0.03 0.11 0.24 0.50 0.76 0.84 0.83 0.86 0.95 0.96 0.73 0.61 0.71 0.78 0.74 0.70 0.64 0.61 0.63 0.59 0.53 0.50 0.47 0.43 0.42 0.42 0.39 0.38 0.37 0.31 0.26 0.25 0.26 0.29 0.31", "r²SCAN, half a hole": "0.00 0.00 0.00 0.00 0.00 0.02 0.06 0.15 0.30 0.55 0.78 0.87 0.83 0.78 0.89 0.99 0.90 0.86 0.87 0.87 0.91 0.87 0.76 0.76 0.79 0.76 0.70 0.66 0.58 0.54 0.52 0.50 0.51 0.51 0.43 0.34 0.30 0.30 0.32 0.34 0.34", "LAK, whole hole": "0.00 0.00 0.00 0.00 0.00 0.01 0.05 0.13 0.27 0.52 0.73 0.77 0.76 0.83 0.97 0.95 0.70 0.58 0.68 0.76 0.73 0.66 0.60 0.58 0.61 0.57 0.51 0.47 0.46 0.42 0.42 0.42 0.39 0.38 0.36 0.31 0.25 0.24 0.26 0.28 0.31"}, "peaks_in_eV_(and_Mb)": {"r²SCAN, whole hole": "535.3 (0.98), 537.5 (0.78)", "r²SCAN, half a hole": "533.5 (0.87), 535.5 (0.99), 538.1 (0.91), 540.0 (0.79)", "LAK, whole hole": "535.2 (1.00), 537.5 (0.76)"}, "edge_eV": {"r²SCAN, whole hole": 532.02, "r²SCAN, half a hole": 531.86, "LAK, whole hole": 531.95}, "mean_energy_eV": {"r²SCAN, whole hole": 538.5, "r²SCAN, half a hole": 538.72, "LAK, whole hole": 538.49}}, "absorption_with_the_defect": {"cross-section_in_Mb_at_every_0.5_eV_from_528_eV": {"r²SCAN, whole hole": "0.00 0.00 0.00 0.00 0.01 0.04 0.10 0.17 0.28 0.44 0.62 0.79 0.85 0.81 0.76 0.77 0.82 0.84 0.80 0.73 0.65 0.63 0.69 0.72 0.70 0.61 0.54 0.48 0.44 0.41 0.38 0.40 0.41 0.37 0.33 0.31 0.31 0.30 0.29 0.30 0.30", "r²SCAN, half a hole": "0.00 0.00 0.00 0.01 0.06 0.11 0.15 0.22 0.33 0.47 0.67 0.82 0.85 0.76 0.73 0.84 0.98 0.99 0.94 0.87 0.75 0.73 0.80 0.88 0.89 0.83 0.71 0.62 0.57 0.51 0.51 0.52 0.49 0.42 0.38 0.37 0.36 0.34 0.34 0.34 0.33", "LAK, whole hole": "0.00 0.00 0.00 0.00 0.01 0.05 0.10 0.17 0.28 0.44 0.61 0.76 0.80 0.80 0.77 0.76 0.79 0.81 0.77 0.69 0.60 0.60 0.67 0.69 0.65 0.58 0.52 0.47 0.43 0.40 0.37 0.39 0.40 0.37 0.33 0.31 0.31 0.30 0.29 0.30 0.29"}, "peaks_in_eV_(and_Mb)": {"r²SCAN, whole hole": "534.0 (0.85), 536.3 (0.84), 539.5 (0.72), 543.8 (0.41)", "r²SCAN, half a hole": "533.8 (0.86), 536.2 (1.00), 539.7 (0.90)", "LAK, whole hole": "534.2 (0.81), 536.4 (0.81), 539.4 (0.69), 543.8 (0.40)"}, "edge_eV": {"r²SCAN, whole hole": 531.9, "r²SCAN, half a hole": 531.65, "LAK, whole hole": 531.89}, "mean_energy_eV": {"r²SCAN, whole hole": 538.56, "r²SCAN, half a hole": 538.7, "LAK, whole hole": 538.56}}, "change_from_the_perfect_film_eV": {"edge": {"r²SCAN, whole hole": -0.12, "r²SCAN, half a hole": -0.21, "LAK, whole hole": -0.06}, "mean energy": {"r²SCAN, whole hole": 0.06, "r²SCAN, half a hole": -0.03, "LAK, whole hole": 0.07}}, "run_times": ["r²SCAN ground state, with core levels and field gradients, in VASP, 2 runs (167 to 168 atoms): 597 to 606 s each on 16 vCPUs (AMD EPYC).", "r²SCAN single point with a core hole, and its absorption at that density, in VASP, 2 runs (167 to 168 atoms): 1,926 to 2,848 s each on 16 vCPUs (AMD EPYC).", "r²SCAN single point with half a core hole, and its absorption at that density, in VASP, 2 runs (167 to 168 atoms): 1,920 to 2,819 s each on 16 vCPUs (AMD EPYC, Intel Xeon).", "LAK single point with a core hole, and its absorption at that density, in VASP, 2 runs (167 to 168 atoms): 1,446 to 2,938 s each on 16 vCPUs (AMD EPYC).", "LAK ground state, with core levels and field gradients, in VASP, 2 runs (167 to 168 atoms): 710 to 834 s each on 16 vCPUs (AMD EPYC, Intel Xeon)."]}